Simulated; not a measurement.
{"formula": "InAs", "space_group": "F-43m", "property": "the optical frequencies, with the atoms that move in each", "method": {"name": "lattice dynamics at Γ, starting from the crystal as relaxed in B3LYP", "program": "our DFT code", "run_in": "B3LYP", "as_run": ["Our DFT code calculated the vibrations at Γ from displacements in B3LYP, for the relaxed crystal. No second code here has checked a metal's vibrations in a hybrid."], "in_general": "The harmonic frequencies at the zone centre of the primitive cell are calculated in the ground state's own method and magnetic order, for a metal or an insulator. They leave out the longitudinal shift, anharmonicity and the rest of the zone, so they can't show that a crystal is stable. Against 15 or more crystals' measurements, r²SCAN's and HSE06's highest frequency was typically 2 or 3% off, more if soft. Our DFT code gives the force constants, or VASP the forces on displaced atoms, from which our own scripts take them. The scripts impose the crystal's symmetry and the acoustic sum rule, and find the modes."}, "notes": ["Our DFT code calculated the vibrations at Γ from displacements in B3LYP, for the relaxed crystal. No second code here has checked a metal's vibrations in a hybrid."], "structure": {"cell": {"a": 6.21}, "sites": [["In", "4a", 0, 0, 0], ["As", "4c", 0.25, 0.25, 0.25]], "relaxed_in": "B3LYP", "starting_structure": "a measured one from the Crystallography Open Database"}, "values": {"lowest_optical_vibration_at_Γ_in_cm⁻¹": 201, "highest_vibration_at_Γ_without_the_longitudinal_shift_in_cm⁻¹": 201}, "notes_on_the_results": {"notes": ["Optical vibrations at Γ in cm⁻¹: 201 (×3). Its kinetic energy is 61% As and 39% In.", "Each element's frequency in cm⁻¹, if one of its atoms moved in every primitive cell, all in step, with the other atoms held, as a root mean square over sites and directions: In 126 and As 156. The root mean square of all the frequencies at Γ, with the three acoustic ones as zero, is 142 cm⁻¹."]}, "run_times": {"this_calculation": ["Our DFT code, B3LYP finite-difference Γ-point phonons with their ground state (2 atoms, 15×15×15 k-mesh): 3.9 min on 32 vCPUs (AMD EPYC).", "Our DFT code, r²SCAN single point with band energies, 3 runs (2 atoms, 9×9×9 k-mesh): from 2 s (bands at 2 k-points) to 9 s (bands at 376 k-points) on 4 vCPUs (Intel Xeon), summing to 16 s.", "Together these used 2.1 vCPU-hours."]}}